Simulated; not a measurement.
{"material": "HfSe₂ on SnS", "family": "stacked monolayers of unlike semiconductors", "design": {"first": "SnS", "second": "HfSe2"}, "what": "The band offsets of one monolayer on another. The barrier for an electron is the second sheet's conduction edge less the first's, and for a hole the first's valence edge less the second's. Where a sheet's two faces are of different elements, the one named last faces the other sheet. A polar sheet's free structure may be given either way up. No sheet's stability was tested. Structures are Cartesian, in Å.", "method": "Each free sheet is relaxed in r²SCAN+rVV10 within its structure type, after a rough relaxation in PBEsol. Its band edges against the vacuum are HSE06's, with r²SCAN's shift by spin–orbit coupling. A slightly strained common cell, relaxed in r²SCAN+rVV10, adds the dipole that joining makes. It stands for a twisted or incommensurate stack, on which the spacing and binding depend. The sheets' mixing of states and screening of each other are left out, as are excitons, and an alloy is one ordered cell. All is in VASP, without spin polarisation.", "check_against_measurements": {"summary": "No barrier for electrons was scored against a measurement in this family. Five between dichalcogenides of Mo, W or Pt were missed by 0.07 eV on average (Baranowski 2017, Li 2021, Catanzaro 2023, Zhao 2024, Zhang 2025). The one that was found for another sheet, from MoS₂ into BN, is converted from two measurements for holes that disagree (Xing 2020, Huberich 2026), and the calculation is 1.3 eV under their mean. The barrier for holes failed its check, mostly through doubtful measurements that it missed by up to 2.8 eV, as from WSe₂ into SnS₂ (Zribi 2019). It was 0.4 to 0.5 eV too small into BN from three dichalcogenides (Ulstrup 2019, Sushko 2020, Magorrian 2022), and 0.4 too large from MoSe₂ into PbI₂ (Xiao 2020). From WS₂ into GaS it is 0.97 eV, against 0.58 for stoichiometric GaS and 0.92 for a sulphur-poor film (Lu 2021). The least change below is a guess from those misses. No binding energy was checked.", "properties": {"barrier for electrons": {"bar": "unchecked", "least_change_taken_as_resolved": "0.6 eV"}}, "failed": {"barrier for holes": "an error in a change of 1.12 eV, against a bar of 0.35 and 1.07 for predicting no change, mostly through three doubtful measurements among nine"}}, "first": {"name": "SnS", "formula": "SnS", "structure_type": "puckered, like black phosphorus", "edges_against_the_facing_vacuum_eV": {"r2SCAN": {"valence": -4.925, "conduction": -3.03}, "HSE06": {"valence": -5.128, "conduction": -2.912}, "HSE06_with_spin_orbit_shift": {"valence": -5.123, "conduction": -2.997}}, "edges_in_this_cell's_zone": ["0.56 Å⁻¹ from Γ", "0.66 Å⁻¹ from Γ"], "gap_eV": 2.126, "least_direct_gap_eV": 2.324, "vacuum_rise_from_far_to_facing_side_eV": -0.0, "before_relaxing": {"symbols": ["Sn", "S", "Sn", "S"], "cell": [[4.026, 0.0, 0.0], [0.0, 4.4408, 0.0], [0.0, 0.0, 16.5864]], "positions": [[0.0, 0.177632, 9.5864], [2.013, 2.042768, 9.5864], [2.013, 2.398032, 7.0], [0.0, -0.177632, 7.0]]}, "relaxed": {"symbols": ["Sn", "S", "Sn", "S"], "cell": [[3.966142, 0.0, 0.0], [0.0, 4.347258, 0.0], [0.0, 0.0, 16.953471]], "positions": [[0.0, 0.215361, 9.953471], [1.983071, 1.958268, 9.53263], [1.983071, 2.38899, 7.0], [0.0, 4.131897, 7.420841]]}}, "second": {"name": "HfSe2", "formula": "HfSe2", "structure_type": "octahedra, like CdI₂", "edges_against_the_facing_vacuum_eV": {"r2SCAN": {"valence": -5.887, "conduction": -4.928}, "HSE06": {"valence": -6.115, "conduction": -4.794}, "HSE06_with_spin_orbit_shift": {"valence": -5.924, "conduction": -4.792}}, "edges_in_this_cell's_zone": ["Γ", "M"], "gap_eV": 1.132, "least_direct_gap_eV": 2.052, "vacuum_rise_from_far_to_facing_side_eV": -0.0, "before_relaxing": {"symbols": ["Se", "Hf", "Se"], "cell": [[3.861, 0.0, 0.0], [-1.9305, 3.343724, 0.0], [0.0, 0.0, 17.046895]], "positions": [[-0.0, 2.229149, 7.0], [0.0, 0.0, 8.523448], [1.9305, 1.114575, 10.046895]]}, "relaxed": {"symbols": ["Se", "Hf", "Se"], "cell": [[3.752469, 0.0, 0.0], [-1.876235, 3.249734, 0.0], [0.0, 0.0, 17.114778]], "positions": [[-0.0, 2.166489, 7.0], [-0.0, 0.0, 8.557389], [1.876235, 1.083245, 10.114778]]}}, "alignment": "type II, with electrons in HfSe₂ and holes in SnS, 0.52 eV apart", "barriers_from_first_into_second_eV": {"electron": -1.606, "hole": 0.612}, "stack": {"principal_strains": [[0.0215, 0.0089], [-0.0086, -0.0202]], "spacing_A": 3.34, "rigid_binding_meV_per_A2": 17.01, "rise_of_second_sheet_by_the_dipole_eV": 0.189, "before_relaxing": {"symbols": ["Sn", "S", "Sn", "S", "Sn", "S", "Sn", "S", "Sn", "S", "Sn", "S", "Sn", "S", "Sn", "S", "Sn", "S", "Sn", "S", "Sn", "S", "Sn", "S", "Sn", "S", "Sn", "S", "Sn", "S", "Sn", "S", "Se", "Hf", "Se", "Se", "Hf", "Se", "Se", "Hf", "Se", "Se", "Hf", "Se", "Se", "Hf", "Se", "Se", "Hf", "Se", "Se", "Hf", "Se", "Se", "Hf", "Se", "Se", "Hf", "Se", "Se", "Hf", "Se", "Se", "Hf", "Se", "Se", "Hf", "Se"], "cell": [[9.744026, 0.0, 0.0], [-2.902591, 14.587897, 0.0], [0.0, 0.0, 23.884249]], "positions": [[1.313235, 12.674075, 9.953471], [2.068488, 10.119514, 9.53263], [2.466472, 9.938845, 7.0], [4.932084, 11.031257, 7.420841], [5.330068, 10.850588, 9.953471], [6.085322, 8.296027, 9.53263], [6.483306, 8.115357, 7.0], [-0.795108, 9.20777, 7.420841], [-0.397124, 9.027101, 9.953471], [0.358129, 6.47254, 9.53263], [0.756113, 6.29187, 7.0], [3.221726, 7.384283, 7.420841], [3.619709, 7.203614, 9.953471], [4.374963, 4.649052, 9.53263], [4.772947, 4.468383, 7.0], [7.238559, 5.560796, 7.420841], [7.636543, 5.380127, 9.953471], [8.391797, 2.825565, 9.53263], [8.78978, 2.644896, 7.0], [1.511367, 3.737309, 7.420841], [1.909351, 3.55664, 9.953471], [2.664604, 1.002078, 9.53263], [3.062588, 0.821409, 7.0], [5.5282, 1.913822, 7.420841], [5.926184, 1.733152, 9.953471], [3.778847, 13.766488, 9.53263], [4.176831, 13.585819, 7.0], [9.545034, 0.090335, 7.420841], [-2.703599, 14.497562, 9.953471], [-1.948345, 11.943001, 9.53263], [-1.550362, 11.762332, 7.0], [0.915251, 12.854745, 7.420841], [2.302479, 11.921362, 16.884249], [0.8973, 13.542239, 15.32686], [0.217768, 11.516141, 13.769471], [5.792371, 10.705703, 16.884249], [4.387192, 12.326581, 15.32686], [3.707659, 10.300483, 13.769471], [-0.461764, 9.490045, 16.884249], [-1.866943, 11.110923, 15.32686], [7.197551, 9.084825, 13.769471], [3.028127, 8.274387, 16.884249], [1.622948, 9.895265, 15.32686], [0.943416, 7.869167, 13.769471], [6.518018, 7.058729, 16.884249], [5.112839, 8.679607, 15.32686], [4.433307, 6.653509, 13.769471], [0.263884, 5.843071, 16.884249], [-1.141295, 7.463949, 15.32686], [7.923198, 5.437851, 13.769471], [3.753775, 4.627413, 16.884249], [2.348596, 6.24829, 15.32686], [1.669064, 4.222193, 13.769471], [7.243666, 3.411755, 16.884249], [5.838487, 5.032632, 15.32686], [5.158955, 3.006535, 13.769471], [0.989531, 2.196097, 16.884249], [-0.415648, 3.816974, 15.32686], [8.648846, 1.790877, 13.769471], [4.479423, 0.980439, 16.884249], [3.074244, 2.601316, 15.32686], [2.394711, 0.575219, 13.769471], [5.066723, 14.352678, 16.884249], [6.564135, 1.385658, 15.32686], [2.982012, 13.947458, 13.769471], [-1.187412, 13.13702, 16.884249], [0.31, 0.17, 15.32686], [6.471903, 12.7318, 13.769471]]}, "relaxed": {"symbols": ["Sn", "S", "Sn", "S", "Sn", "S", "Sn", "S", "Sn", "S", "Sn", "S", "Sn", "S", "Sn", "S", "Sn", "S", "Sn", "S", "Sn", "S", "Sn", "S", "Sn", "S", "Sn", "S", "Sn", "S", "Sn", "S", "Se", "Hf", "Se", "Se", "Hf", "Se", "Se", "Hf", "Se", "Se", "Hf", "Se", "Se", "Hf", "Se", "Se", "Hf", "Se", "Se", "Hf", "Se", "Se", "Hf", "Se", "Se", "Hf", "Se", "Se", "Hf", "Se", "Se", "Hf", "Se", "Se", "Hf", "Se"], "cell": [[9.744026, 0.0, 0.0], [-2.902591, 14.587897, 0.0], [0.0, 0.0, 23.416295]], "positions": [[1.338815, 12.684455, 9.909261], [2.051081, 10.121156, 9.548545], [2.487605, 9.942725, 7.012673], [4.908603, 11.027672, 7.393773], [5.36463, 10.851754, 9.923973], [6.065397, 8.286717, 9.548858], [6.497874, 8.124222, 7.011321], [-0.82022, 9.206363, 7.400202], [-0.373248, 9.036096, 9.93544], [0.335005, 6.461225, 9.558552], [0.771941, 6.29811, 7.017238], [3.199279, 7.380943, 7.363255], [3.622585, 7.221959, 9.900723], [4.34928, 4.649678, 9.558957], [4.785316, 4.46942, 7.01564], [7.210896, 5.558257, 7.32943], [7.638849, 5.386294, 9.862685], [8.381615, 2.829328, 9.542175], [8.807797, 2.641769, 7.005329], [1.483473, 3.734399, 7.340293], [1.923182, 3.546608, 9.868526], [2.659793, 0.99524, 9.529812], [3.082122, 0.819665, 7.0], [5.507907, 1.914179, 7.37327], [5.950427, 1.721854, 9.899368], [3.779755, 13.754824, 9.535673], [4.204504, 13.584553, 7.007163], [9.529795, 0.089484, 7.38407], [-2.679252, 14.50122, 9.916812], [-1.96069, 11.940329, 9.548099], [-1.529513, 11.760962, 7.013485], [0.891619, 12.854649, 7.377571], [2.292324, 11.922528, 16.397457], [0.89493, 13.543315, 14.82318], [0.219634, 11.510898, 13.235367], [5.785679, 10.709552, 16.400246], [4.386065, 12.323004, 14.818746], [3.711319, 10.296393, 13.23423], [-0.468282, 9.494033, 16.404246], [-1.867428, 11.105246, 14.814572], [7.202703, 9.079939, 13.23017], [3.021003, 8.280303, 16.407218], [1.622052, 9.893506, 14.817066], [0.95424, 7.863766, 13.233862], [6.511493, 7.068723, 16.408139], [5.113952, 8.681084, 14.822553], [4.445367, 6.647029, 13.252354], [0.257104, 5.851397, 16.411995], [-1.137799, 7.467356, 14.829158], [7.932483, 5.436267, 13.265191], [3.748342, 4.628697, 16.416295], [2.351839, 6.250793, 14.838108], [1.675289, 4.227802, 13.261891], [7.239642, 3.405276, 16.413589], [5.843025, 5.030785, 14.842253], [5.161957, 3.015195, 13.249067], [0.982709, 2.18999, 16.408552], [-0.410853, 3.817239, 14.834602], [8.653284, 1.792615, 13.237408], [4.472776, 0.977637, 16.405086], [3.077234, 2.605845, 14.830944], [2.402475, 0.578026, 13.236734], [5.059207, 14.350862, 16.39991], [6.565474, 1.388615, 14.825067], [2.984205, 13.949774, 13.23633], [-1.198599, 13.134877, 16.397078], [0.30924, 0.171648, 14.821766], [6.471717, 12.728419, 13.234313]]}}, "run_times": ["r²SCAN+rVV10 relaxation of a free sheet in VASP, on 8×8 k-points (4 atoms): 1,563 s on 16 vCPUs (AMD EPYC).", "r²SCAN and HSE06 bands of a free sheet in VASP, on 12×12 k-points, 2 runs (3 to 4 atoms): 106 to 526 s each on 16 vCPUs (AMD EPYC, Intel Xeon).", "r²SCAN bands of a free sheet with spin–orbit coupling in VASP, on 36×36 k-points (4 atoms): 2,094 s on 16 vCPUs (AMD EPYC).", "r²SCAN+rVV10 relaxation of a free sheet in VASP, on 9×9 k-points (3 atoms): 416 s on 16 vCPUs (AMD EPYC).", "r²SCAN bands of a free sheet with spin–orbit coupling in VASP, on 24×24 k-points (3 atoms): 241 s on 16 vCPUs (AMD EPYC).", "r²SCAN+rVV10 search for the stack's spacing in VASP, on 3×2 k-points (68 atoms): 5,234 s on 60 vCPUs (AMD EPYC).", "r²SCAN+rVV10 relaxation of the stack in VASP, on 3×2 k-points, 2 runs (68 atoms): 1,586 to 3,415 s each on 60 vCPUs (AMD EPYC).", "r²SCAN+rVV10 energy and dipole of the stack in VASP, on 3×2 k-points (68 atoms): 1,236 s on 60 vCPUs (AMD EPYC).", "r²SCAN+rVV10 energy and dipole of the stack's lower sheet in VASP, on 3×2 k-points (32 atoms): 523 s on 60 vCPUs (AMD EPYC).", "r²SCAN+rVV10 energy and dipole of the stack's upper sheet in VASP, on 3×2 k-points (36 atoms): 463 s on 60 vCPUs (Intel Xeon)."]}